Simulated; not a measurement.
{"formula": "Zr2O(PO4)2", "space_group": "Cmce", "property": "orbital make-up of the electronic states", "method": {"name": "r²SCAN, with Löwdin's projections of the states", "program": "our DFT code", "known_error": "In our tests on 61 crystals, our DFT code and VASP agreed within 0.05 eV on a centre and 1 point on a share nine times in ten, but another choice of orbitals often changes a share by 10 to 60% of itself, and typically moves a centre by 0.1 eV, or by 0.3 for an early metal's d and 0.7 for a metal's p."}, "notes": ["Our DFT code projects the states on free atoms' orbitals, made orthogonal by Löwdin's method, and our own script averages over energy, so counts and shares are approximate.", "A shell's centre is the mean energy of the middle 80% of its filled states, over all its element's atoms, and its marks are the means around their 10% and 90% points. Its count includes its share of the bonds, so a formally empty shell has one too.", "What a shell has below the lowest energy that is counted, as in the 2s bands of N, O and F, is left out, so its count can be short.", "Energies are from the valence-band top, and states are counted down to −12 eV. A shell may have gaps between its marks, so its centre is a mean and needn't be a level. Weight in a distant band can pull a mark far out, and the centre too.", "The shares of the highest filled and the lowest empty state are means over any states that are degenerate with them. Those within 0.3 eV can differ, since a flatter band nearby can outweigh that state.", "The rest of the states lies in shells that aren't named, such as most elements' outer s, or in no orbital, as between the atoms. Most metals' empty p shells aren't projected on, so their neighbours' counts and shares take in part of that weight.", "The remaining notes are on the crystal's structure and ground state.", "The gap in r²SCAN is typically 20 to 30% too narrow, by our tests."], "values": {"filled_shells": {"Zr 4d": {"electrons_per_atom": 1.7, "centre_eV": -3.42, "lower_mark_eV": -6.6, "upper_mark_eV": -1.1}, "P 3p": {"electrons_per_atom": 1.0, "centre_eV": -5.16, "lower_mark_eV": -6.1, "upper_mark_eV": -2.4}, "O 2p": {"electrons_per_atom": 5.0, "centre_eV": -2.69, "lower_mark_eV": -6.2, "upper_mark_eV": -0.5}}, "shares_within_0.3_eV_of_the_valence_band_top_percent": {"O 2p": 98, "Zr 4d": 1, "the rest": 1}, "shares_within_0.3_eV_of_the_conduction_band_bottom_percent": {"Zr 4d": 89, "O 2p": 6, "P 3p": 3, "the rest": 3}, "shares_of_the_highest_filled_state_percent": {"O 2p": 98, "Zr 4d": 1, "the rest": 1}, "shares_of_the_lowest_empty_state_percent": {"Zr 4d": 89, "O 2p": 4, "P 3p": 3, "the rest": 4}}, "structure": {"cell": {"a": 6.665, "b": 8.704, "c": 11.923}, "sites": [["Zr", "8f", 0, 0.2057, 0.0626], ["P", "8f", 0, 0.1067, 0.3533], ["O", "4a", 0, 0, 0], ["O", "8f", 0, 0.0632, 0.6229], ["O", "8f", 0, 0.1384, 0.229], ["O", "16g", 0.1753, 0.1903, 0.415]], "relaxed_in": "r²SCAN", "starting_structure": "a measured one from the Crystallography Open Database"}, "ground_state": {"method": "r²SCAN", "program": "our DFT code", "energy_above_hull_meV_per_atom": 0, "magnetic_order": "none"}, "run_times": {"this_property": ["Our DFT code, r²SCAN single point with density of states (26 atoms, 75 k-points, 605-point k-mesh for the density of states): 41 s on 16 vCPUs (Intel Xeon)."]}}